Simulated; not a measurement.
{"formula": "NiSiO3", "space_group": "C2/c", "property": "lattice thermal conductivity", "of": {"temperature_K": 600}, "method": {"name": "the phonons' Boltzmann equation with three-phonon, four-phonon and isotope scattering but none by spins, and wave-like tunnelling between branches, on forces from r²SCAN+U", "program": "The DFT code, phono3py 4.13 and FourPhonon 1.3, with our own scripts for the force constants", "known_error": "In our test of r²SCAN near 300 K on 44 crystals that are bonded in three dimensions, it lay typically 13% above single crystals' measured values and 50% above polycrystals', and one in ten was off by a factor of 2. None of those was a metal or a magnet, or held hydrogen."}, "notes": ["The crystal is taken as perfectly ordered, and any mixing of its elements on one kind of site, as in a solid solution, would usually lower the conductivity, and greatly if their masses differ widely.", "The conductivity is a mean over directions, for the perfect lattice as it is at 0 K, whether or not that survives to this temperature.", "The force constants were fitted to the forces in 36 randomly displaced supercells, with Born charges found by perturbation theory with PBEsol+U, on the crystal as relaxed in that, with a U of 6.2 eV on Ni.", "The forces are those of the antiferromagnetic state that was calculated, at 0 K. Heat that the spins carry is left out, and so is their scattering of phonons. That scattering would lower the lattice's part, above all where the spins are disordered. In our test at 300 K, MnF₂, MnO and MnTe, and NiO and Fe₂O₃ with a U, came out at 0.7 to 1.4 times their measured conductivities, but Cr₂O₃ at 3.4 times.", "The strongest bonds set the cubic forces' share, which says little of a loosely held atom.", "The carriers' medians are weighted by the heat that each mode carries, and that of the free path needn't be the product of the other two. These medians follow whichever modes still carry the heat, so more scattering can raise them.", "The carriers' speed along a direction is only its part that way, and the figures that name no direction are of the mean.", "Branches are counted from the lowest at each wavevector.", "The phonons' mesh has 350 wavevectors, and a listed mode's share of the heat is that of all its equivalent wavevectors together. The modes nearest Γ also stand for the longer waves that the mesh misses, so their shares, and those of the lowest frequencies, depend on the mesh. The four-phonon rates are sampled at random, so the lifetime and share of a mode that is scattered mostly that way can be far off.", "Tunnelling between branches is in the conductivity, and is left out of the shares of the heat and of the medians.", "An element's sites are numbered in the order in which the structure lists them.", "The heat capacity and the diffusivity too are the vibrations' alone.", "Wavevectors q are in the reciprocal axes of the conventional cell.", "The remaining notes are on the crystal's structure and ground state.", "In our tests on oxides of divalent Mn or Ni, the gap in r²SCAN with a U was mostly too narrow, by up to 1.8 eV.", "r²SCAN+U can choose the wrong magnetic order, or give one to a crystal that really has none."], "structure": {"cell": {"a": 10.001, "b": 8.779, "c": 5.296, "beta": 112.58}, "sites": [["Ni", "4e", 0, 0.0949, 0.25], ["Ni", "4e", 0, 0.7449, 0.25], ["Si", "8f", 0.2063, 0.4099, 0.2017], ["O", "8f", 0.1177, 0.0913, 0.6648], ["O", "8f", 0.123, 0.2506, 0.1537], ["O", "8f", 0.1512, 0.475, 0.8856]], "relaxed_in": "r²SCAN+U (U = 2.4 eV on Ni)", "starting_structure": "a calculated one from the Open Quantum Materials Database"}, "values": {"conductivity_W_per_m_K": 3.1, "conductivity_by_axis_W_per_m_K": {"a": 2.6, "b": 2.0, "c": 4.6}, "principal_conductivities_W_per_m_K": [2.0, 2.5, 4.7], "isotopically_pure_conductivity_W_per_m_K": 3.1, "conductivity_in_100_nm_grains_W_per_m_K": 2.7, "conductivity_by_axis_within_one_100_nm_grain_W_per_m_K": {"a": 2.3, "b": 1.9, "c": 4.1}, "frequency_below_which_heat_is_carried_in_100_nm_grains_cm-1": {"50%": 111, "90%": 497}, "percent_of_heat_by_the_lowest_three_branches_in_100_nm_grains": 52, "lattice_thermal_diffusivity_mm2_per_s": 0.92, "isochoric_heat_capacity_MJ_per_m3_K": 3.38, "heat_carriers": {"median_free_path_nm": 5.2, "median_speed_km_per_s": 3.4, "median_lifetime_ps": 1.6, "percent_of_heat_capacity_that_carries_half_the_heat": 1.2}, "heat_carriers_along_the_best_direction": {"median_speed_km_per_s": 2.8, "median_lifetime_ps": 1.1, "percent_of_heat_capacity_that_carries_half_the_heat": 1.4}, "heat_carriers_along_the_worst_direction": {"median_speed_km_per_s": 2.6, "median_lifetime_ps": 2.4, "percent_of_heat_capacity_that_carries_half_the_heat": 0.34}, "frequency_below_which_heat_is_carried_cm-1": {"50%": 89, "90%": 421}, "percent_of_heat_by_frequency_cm-1": {"0 to 100": 54, "100 to 200": 20, "200 to 300": 12, "300 to 400": 4, "400 to 500": 2, "500 to 600": 2, "600 to 700": 2, "over 700": 5}, "percent_of_heat_by_branch": {"1": 20, "2": 23, "3": 17, "4": 2, "5": 2, "6": 2, "7 to 60": 33}, "modes_that_carry_the_most_heat": [{"branch": 3, "at": "q = (1/5, 0, 0)", "equivalent_wavevectors": 2, "frequency_cm-1": 56, "speed_km_per_s": 7.5, "lifetime_ps": 12, "percent_of_heat": 5.3}, {"branch": 1, "at": "q = (0, 0, 1/7)", "equivalent_wavevectors": 2, "frequency_cm-1": 40, "speed_km_per_s": 4.2, "lifetime_ps": 25, "percent_of_heat": 4.3}, {"branch": 2, "at": "q = (0, 0, 1/7)", "equivalent_wavevectors": 2, "frequency_cm-1": 41, "speed_km_per_s": 4.2, "lifetime_ps": 24, "percent_of_heat": 4.2}, {"branch": 2, "at": "q = (1/5, 1/5, 0)", "equivalent_wavevectors": 4, "frequency_cm-1": 43, "speed_km_per_s": 4.2, "lifetime_ps": 9.0, "percent_of_heat": 2.2}, {"branch": 1, "at": "q = (1/5, 1/5, −1/7)", "equivalent_wavevectors": 4, "frequency_cm-1": 40, "speed_km_per_s": 3.3, "lifetime_ps": 10, "percent_of_heat": 1.8}, {"branch": 3, "at": "q = (0, 1/5, 0)", "equivalent_wavevectors": 2, "frequency_cm-1": 48, "speed_km_per_s": 6.1, "lifetime_ps": 5.3, "percent_of_heat": 1.6}, {"branch": 2, "at": "q = (0, 1/5, 0)", "equivalent_wavevectors": 2, "frequency_cm-1": 32, "speed_km_per_s": 4.1, "lifetime_ps": 10, "percent_of_heat": 1.4}, {"branch": 3, "at": "q = (1/5, 1/5, 0)", "equivalent_wavevectors": 4, "frequency_cm-1": 72, "speed_km_per_s": 6.1, "lifetime_ps": 2.7, "percent_of_heat": 1.4}], "heat_capacity_weighted_anharmonic_linewidth_percent_of_frequency": 4.0, "cubic_forces_at_classical_thermal_displacements_percent_of_harmonic": 19, "four_phonon_percent_of_heat_carrying_phonons_scattering": 20, "tunnelling_percent_of_conductivity": 26}, "ground_state": {"method": "r²SCAN+U", "program": "dft", "energy_above_hull_meV_per_atom": 22, "magnetic_order": "antiferromagnetic"}, "notes_on_the_results": {"notes": ["The direction of the lowest principal value lies along b.", "The conductivity would be 23% higher without four-phonon scattering, and unchanged in the relaxation-time approximation.", "Our own correction for the longest sound waves, which phono3py's mesh samples poorly, gives 10% of the conductivity.", "The grains' walls are taken to scatter every phonon. The conductivity in grains includes 0.80 W/(m K) of tunnelling, which was calculated again with the walls' scattering added to the modes' widths. The values by axis within one grain include tunnelling.", "Tunnelling isn't calculated again for the mean values without four-phonon scattering and with one isotope of each element, but is held at 0.80 W/(m K).", "By the fitted force constants, the lowest optical mode at Γ is 92 cm⁻¹, with 76% of its kinetic energy on O (68% on O3) and 19% on Si; and the lowest mode of the waves that double the cell, at the zone-boundary point q = (1, 0, 0), is 59 cm⁻¹, with 52% of its kinetic energy on O (29% on O2 and 19% on O3), 28% on Ni (27% on Ni2) and 19% on Si. A mode can be low because its atoms are heavy, so these shares needn't show which atom is held most loosely.", "A separate calculation of its harmonic spectrum, by frozen waves, found no imaginary mode at its own wavevectors."]}, "run_times": {"this_property": ["Drawing of randomly displaced supercells: 4 s on 4 vCPUs (AMD EPYC).", "r²SCAN+U single point, 40 runs (spin-polarised): from 36 s (120 atoms, 4 k-points) to 2.1 min (200 atoms, 4 k-points) on 16 vCPUs (AMD EPYC), summing to 45 min.", "PBEsol+U single point (40 atoms, 24 k-points, spin-polarised): 25 s on 4 vCPUs (AMD EPYC).", "PBEsol+U single point (40 atoms, 96 k-points, spin-polarised): 27 s on 16 vCPUs (AMD EPYC).", "PBEsol+U relaxation (40 atoms, 24 k-points, spin-polarised, 8 steps): 28 s on 16 vCPUs (AMD EPYC).", "PBEsol+U single point with band energies, 2 runs (40 atoms, 96 k-points, spin-polarised): 23 s (bands at 10 k-points) and 41 s (bands at 47 k-points) on 16 vCPUs (AMD EPYC).", "PBEsol+U DFPT permittivity and Born charges with their ground state (40 atoms, 24 k-points, 96-point k-mesh for the field's response in a reduced basis, spin-polarised): 10 min on 16 vCPUs (AMD EPYC).", "phono3py and FourPhonon, phonon Boltzmann transport with three-phonon scattering and randomly sampled four-phonon processes, after a fit of force constants to given forces (20 atoms, 350 three-phonon q-points): 7.9 min on 16 vCPUs (AMD EPYC).", "Together these used 17 vCPU-hours."]}}